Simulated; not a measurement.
{"formula": "Zr2WO4(PO4)2", "space_group": "Pbcn", "property": "point defect", "of": {"defect": "Zr on W's site"}, "method": {"name": "HSE06 supercell at one k-point, with the atoms held where r²SCAN left them after a search in PBEsol, and corrected for its size", "program": "VASP 6.6.1, with our DFT code for the band gap and the permittivities, and pydefect 0.10.1 for the correction", "known_error": "This sort of defect wasn't checked systematically, but donors' levels deeper than 0.1 eV were 0.3 eV from measured ones on average, and anion vacancies' 0.5 eV; it binds localised holes less deeply than our study in r²SCAN, by up to 2 eV in the widest gaps."}, "notes": ["Charges from +2 to −2 were calculated, in a supercell of 68 atoms whose images lie 9.2 Å apart. There, at one mean-value k-point, away from Γ, VASP relaxed 20 defect structures with PBEsol, and then, with r²SCAN, the best at each charge that the defect held. A relaxation stops, often at its first step in the second functional, once it is predicted to gain under 4 meV more in the first or 8 meV in the second, and that gain is counted. One that runs out of steps may have up to 50 meV left. The size correction (after Kumagai and Oba) uses a static permittivity of 8.0 to 9.4 by axis.", "Where Zr has a partly filled d or f shell, its levels are less sure, since its structures and spins come from semilocal functionals, and a hybrid too can misplace such a shell.", "Only the nearest neighbours are listed, so longer bonds may be left out.", "In such a compound of W, HSE06's gap may be too wide as well as too narrow, and the levels' depths err with it.", "The remaining notes are on the crystal's structure and ground state.", "In a wide-gap oxide of Ti, V, Nb, Ta, Mo or W, the gap in r²SCAN is typically 0 to 15% below the measured edge of absorption, by our tests."], "caution": "Some of these results are doubtful; see the notes after them.", "structure": {"cell": {"a": 12.385, "b": 9.23, "c": 9.407}, "sites": [["Zr", "8d", 0.1307, 0.226, 0.0479], ["W", "4c", 0, 0.5384, 0.25], ["P", "8d", 0.1433, 0.1169, 0.3947], ["O", "8d", 0.0279, 0.1698, 0.4168], ["O", "8d", 0.0701, 0.3503, 0.8727], ["O", "8d", 0.0939, 0.4263, 0.1602], ["O", "8d", 0.1517, 0.0449, 0.9289], ["O", "8d", 0.1764, 0.1412, 0.239], ["O", "8d", 0.2192, 0.2008, 0.4935]], "relaxed_in": "r²SCAN", "starting_structure": "a calculated one from the Materials Project"}, "values": {"host_band_gap_eV": 5.28, "stable_charges": null, "transition_levels": [{"charges": "+1/-2", "above_valence_band_eV": null, "below_conduction_band_eV": null}]}, "ground_state": {"method": "r²SCAN", "program": "our DFT code", "energy_above_hull_meV_per_atom": 5, "magnetic_order": "none"}, "notes_on_the_results": {"notes": ["VASP then ran HSE06 on four of the defect's structures and on the perfect cell, with the atoms held. Those are the states that were stable in r²SCAN or might become so, with any other spin that lay lowest in PBEsol but that neither of the two could hold, and the hybrid hasn't tested any other charge. The valence-band top is the perfect cell's highest level, moved by r²SCAN's step from its k-point to the true top, and the gap of 5.3 eV is HSE06's by our DFT code. These values leave out spin–orbit coupling, which narrows the ground state's gap by 0.02 eV.", "The study in r²SCAN has these doubts. The closed shell at a charge of 0 came out unstable beside a stable open one, from whose structure it wasn't started. So a lower form or spin of it may have been missed, and its energy and levels aren't settled. By this method a hole also traps itself in the perfect crystal, by 0.88 eV, so no more than the rest of its depth binds it to the defect. The hybrid ran only on its structures, so a level beside a charge of 0 isn't settled here either.", "As the Fermi level rises through the gap, the defect's charge seems to go from +1 to −2. (+1/−2) isn't settled, and came out 1.79 eV above the valence-band top and 3.49 eV below the conduction-band bottom. It takes more than one electron at once (negative U), and there the charge 0 lies 0.37 eV higher and −1 lies 0.17 eV higher.", "Counting from the valence-band top, the study from r²SCAN's energies, in the same gap, has (+1/−1) unsettled at 1.58 eV; (−1/−2) at 2.09 eV. That study's energy at a charge of −1 isn't plain r²SCAN's, whose self-interaction tends to spread a carrier. The trapped hole's energy is taken from its orbital, as calculated in the same structure without that carrier. Not all of that study's levels are settled.", "At a charge of −2, it has 4 O at 1.95 Å, where W had 4 O at 1.77 Å. At a charge of +1, with one unpaired electron and 95% of the atoms' spin on two O, it has 5 O at 1.90 to 2.25 Å, where W had 4 O at 1.77 Å, and lies 1.3 Å off the site, and one O atom has moved 1.5 Å off its site, and two O have formed a bond of 1.35 Å.", "At a charge of +1, HSE06 leaves a force of 1.1 eV/Å, net of any in the perfect cell, on an atom, so that state might gain up to some tenths of an eV by relaxing. With self-interaction taken out, the study in r²SCAN traps a hole 2.09 eV from the valence-band top, at a charge of −1. Methods can differ by half an eV or more on such a carrier, even on one structure."]}, "run_times": {"this_property": ["Our DFT code, HSE06 single point with band energies (68 atoms, 4 k-points, bands at 3 k-points): 6.5 min on 32 vCPUs (AMD EPYC).", "Our DFT code, r²SCAN single point with band energies (68 atoms, 24 k-points, bands at 4 k-points): 24 s on 16 vCPUs (AMD EPYC).", "Our DFT code, r²SCAN DFPT Γ-point phonons, permittivity and Born charges with their ground state (68 atoms, 8 k-points, further k-points of its own for the field's response): 4.9 min on 16 vCPUs (AMD EPYC).", "pydefect, finite-size charge corrections, 29 runs: 2 to 4 s each on 4 vCPUs, summing to 76 s.", "Its runs, timed or not, include those on the perfect crystal, and the semilocal search for the defect's structures."]}}